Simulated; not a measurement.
{"formula": "Hf2Ta2Pd", "space_group": "I4/mmm", "property": "orbital make-up of the electronic states", "method": {"name": "r²SCAN, with Löwdin's projections of the states", "program": "our DFT code", "known_error": "In our tests on 61 crystals, our DFT code and VASP agreed within 0.05 eV on a centre and 1 point on a share nine times in ten, but another choice of orbitals often changes a share by 10 to 60% of itself, and typically moves a centre by 0.1 eV, or by 0.3 for an early metal's d and 0.7 for a metal's p."}, "notes": ["Our DFT code projects the states on free atoms' orbitals, made orthogonal by Löwdin's method, and our own script averages over energy, so counts and shares are approximate.", "A shell's centre is the mean energy of the middle 80% of its filled states, over all its element's atoms, and its marks are the means around their 10% and 90% points. Its count includes its share of the bonds, so a formally empty shell has one too.", "Energies are from the Fermi level, and states are counted down to −12 eV, or −17 for Hf 5d and Ta 5d. A shell may have gaps between its marks, so its centre is a mean and needn't be a level. Weight in a distant band can pull a mark far out, and the centre too.", "Densities of states are of both spins, and are converged to about 5%, except beside narrow peaks and in dips. Those at the Fermi level are averaged over about 0.1 eV, so beside a steep edge they take in its tail.", "The rest of the states lies in shells that aren't named, such as most elements' outer s, or in no orbital, as between the atoms. Most metals' empty p shells aren't projected on, so their neighbours' counts and shares take in part of that weight.", "These states are calculated without spin–orbit coupling, which would split Hf 5d and Ta 5d."], "structure": {"cell": {"a": 3.344, "c": 16.674}, "sites": [["Hf", "4e", 0, 0, 0.4005], ["Ta", "4e", 0, 0, 0.2045], ["Pd", "2a", 0, 0, 0]], "relaxed_in": "r²SCAN", "starting_structure": "a calculated one from the Alexandria database"}, "values": {"filled_shells": {"Hf 5d": {"electrons_per_atom": 3.0, "centre_eV": -2.05, "lower_mark_eV": -4.5, "upper_mark_eV": -0.3}, "Ta 5d": {"electrons_per_atom": 4.1, "centre_eV": -1.66, "lower_mark_eV": -3.7, "upper_mark_eV": -0.4}, "Pd 4d": {"electrons_per_atom": 9.2, "centre_eV": -3.96, "lower_mark_eV": -4.9, "upper_mark_eV": -2.5}}, "states_at_the_fermi_level_per_eV_per_atom": 0.8, "mean_states_per_eV_per_atom_in_ranges_from_the_fermi_level": {"−1.5 to 0 eV": 1.08, "−0.3 to 0 eV": 0.97, "0 to 0.3 eV": 0.75, "0 to 1.5 eV": 0.74}, "shares_at_the_fermi_level_percent": {"Ta 5d": 44, "Hf 5d": 35, "Pd 4d": 4, "the rest": 17}, "states_at_the_fermi_level_per_eV_per_atom_of_its_element": {"Hf 5d": 0.71, "Ta 5d": 0.89, "Pd 4d": 0.16}}, "ground_state": {"method": "r²SCAN", "program": "our DFT code", "energy_above_hull_meV_per_atom": 25, "magnetic_order": "none"}, "notes_on_the_results": {"notes": ["Within 1.5 eV of the Fermi level the density of states, per eV and atom and averaged over about 0.1 eV, is highest (1.47) at −1.05 eV. It stays above half of that from −1.38 to +0.18 eV. Within 1.5 eV of the Fermi level it is lowest (0.45) at the upper end of that range."]}, "run_times": {"this_property": ["Our DFT code, r²SCAN single point with density of states (5 atoms, 11×11×11 k-mesh, 20×20×20 k-mesh for the density of states): 20 s on 16 vCPUs (AMD EPYC)."]}}